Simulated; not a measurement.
{"formula": "Sc6Ir7Al16", "space_group": "Fm-3m", "property": "orbital make-up of the electronic states", "method": {"name": "r²SCAN, with Löwdin's projections of the states", "program": "our DFT code", "known_error": "In our tests on 61 crystals, our DFT code and VASP agreed within 0.05 eV on a centre and 1 point on a share nine times in ten, but another choice of orbitals often changes a share by 10 to 60% of itself, and typically moves a centre by 0.1 eV, or by 0.3 for an early metal's d and 0.7 for a metal's p."}, "notes": ["Our DFT code projects the states on free atoms' orbitals, made orthogonal by Löwdin's method, and our own script averages over energy, so counts and shares are approximate.", "A shell's centre is the mean energy of the middle 80% of its filled states, over all its element's atoms, and its marks are the means around their 10% and 90% points. Its count includes its share of the bonds, so a formally empty shell has one too.", "Energies are from the Fermi level, and states are counted down to −12 eV, or −17 for Sc 3d and Al 3p. A shell may have gaps between its marks, so its centre is a mean and needn't be a level. Weight in a distant band can pull a mark far out, and the centre too.", "Densities of states are of both spins, and are converged to about 5%, except beside narrow peaks and in dips. Those at the Fermi level are averaged over about 0.1 eV, so beside a steep edge they take in its tail.", "The rest of the states lies in shells that aren't named, such as most elements' outer s, or in no orbital, as between the atoms. Most metals' empty p shells aren't projected on, so their neighbours' counts and shares take in part of that weight.", "The d shell of Sc is wide enough to take in part of the neighbours' states, so its weight in the filled states and at the Fermi level can be too high.", "These states are calculated without spin–orbit coupling, which would split Ir 5d."], "caution": "The crystal's structure or ground state is in some doubt; see the notes after the results.", "structure": {"cell": {"a": 12.308}, "sites": [["Sc", "24e", 0.2921, 0, 0], ["Ir", "4a", 0, 0, 0], ["Ir", "24d", 0, 0.25, 0.25], ["Al", "32f", 0.12, 0.12, 0.12], ["Al", "32f", 0.3332, 0.3332, 0.3332]], "relaxed_in": "r²SCAN", "starting_structure": "a calculated one from the Materials Project"}, "values": {"filled_shells": {"Sc 3d": {"electrons_per_atom": 1.8, "centre_eV": -2.03, "lower_mark_eV": -5.6, "upper_mark_eV": -0.3}, "Ir 5d": {"electrons_per_atom": 8.2, "centre_eV": -3.53, "lower_mark_eV": -5.5, "upper_mark_eV": -1.7}, "Al 3p": {"electrons_per_atom": 2.3, "centre_eV": -4.03, "lower_mark_eV": -8.2, "upper_mark_eV": -0.8}}, "states_at_the_fermi_level_per_eV_per_atom": 0.47, "mean_states_per_eV_per_atom_in_ranges_from_the_fermi_level": {"−1.5 to 0 eV": 0.43, "−0.3 to 0 eV": 0.33, "0 to 0.3 eV": 0.51, "0 to 1.5 eV": 0.41}, "shares_at_the_fermi_level_percent": {"Sc 3d": 45, "Al 3p": 30, "Ir 5d": 15, "the rest": 11}, "states_at_the_fermi_level_per_eV_per_atom_of_its_element": {"Sc 3d": 1.01, "Ir 5d": 0.29, "Al 3p": 0.25}}, "ground_state": {"method": "r²SCAN", "program": "our DFT code", "energy_above_hull_meV_per_atom": 6, "magnetic_order": "ferromagnetic", "kind_of_order_is_decided_in_this_method": false}, "notes_on_the_results": {"notes": ["Within 1.5 eV of the Fermi level the density of states, per eV and atom and averaged over about 0.1 eV, is highest (0.96) at +0.40 eV. It stays above half of that from +0.18 to +0.68 eV. Within 1.5 eV of the Fermi level it is lowest (0.099) at +1.25 eV.", "The remaining notes are on the crystal's structure and ground state.", "The magnetic order is undecided, since the lowest states are too close to rank with confidence. DFT often gives a metal weak moments that the real one lacks, so this one's may not be real."]}, "run_times": {"this_property": ["Our DFT code, r²SCAN single point with density of states, 2 runs (29 atoms, 10×10×10 k-mesh for the density of states, spin-polarised): 45 s (5×5×5 k-mesh) and 94 s (8×8×8 k-mesh) on 16 vCPUs (AMD EPYC)."]}}